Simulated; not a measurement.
{"formula": "CaRh2In2", "space_group": "P4/mbm", "property": "surface energy and work function", "of": {"face": "(1 1 0)", "termination": "half a plane of Ca, with RhIn at 1.12 Å beneath it as cut"}, "method": {"name": "r²SCAN on a slab", "program": "dft", "known_error": "In our r²SCAN tests, work functions were 0.2 eV too low on average and up to 0.7 (37 faces of 16 crystals), and five elements' mean surface energies within 21% of measurement; compounds' are untested."}, "notes": ["The surface stress is rough: in our test on one face of a metal, it went from 0.8 to 1.9 N/m with the mesh and the thickness.", "The cut leaves half of one plane on each side, and a face that ends in a whole plane can have very different values.", "The cut breaks 23.1 Ca–In (3.36 Å), 11.5 Ca–Rh (2.96 Å), 11.5 Rh–In (2.75 Å) and 5.8 Ca–Ca (3.16 Å) bonds per nm², for the two new faces together.", "The slab is bare and stoichiometric. A learned potential (PET-OMat) chose its cut and starting positions, from which r²SCAN relaxed it. A reconstruction may have been missed, and no other thickness was tried."], "caution": "Some of these results are doubtful; see the notes after them.", "structure": {"cell": {"a": 7.759, "c": 3.157}, "sites": [["Ca", "2a", 0, 0, 0], ["Rh", "4g", 0.149, 0.649, 0], ["In", "4h", 0.3538, 0.8538, 0.5]], "relaxed_in": "r²SCAN", "starting_structure": "a calculated one from the Alexandria database", "slab": {"atoms": 60, "thickness_A": 16.5, "surface_cell": {"a": 6.31, "b": 10.97, "gamma": 90.0}}}, "values": {"surface_energy_J_per_m2": 1.25, "work_function_eV": 2.61, "tensile_surface_stress_averaged_over_directions_N_per_m": 1.5, "outer_atoms_move_out_from_slab_middle_A": {"Ca": -0.14}}, "ground_state": {"method": "r²SCAN", "program": "dft", "energy_above_hull_meV_per_atom": 12, "magnetic_order": "none"}, "notes_on_the_results": {"notes": ["Relaxing forms new Ca–Rh bonds of 2.89 Å in place of severed ones.", "It moves Ca atoms by up to 1.7 Å, so the values are of a face that has rearranged, and may no longer end as it was cut."]}, "run_times": {"this_property": ["The learned potential PET-OMat, first guess at the structure, which DFT may not use (10 atoms): 10 s on 4 vCPUs (AMD EPYC).", "The learned potential PET-OMat, screening and relaxations of candidate slabs, 3 runs (at most 112 atoms): from 61 s (1 face) to 5.0 min (10 faces) on 16 vCPUs (AMD EPYC), summing to 7.3 min.", "r²SCAN relaxation in a fixed cell, 3 runs (cell with vacuum): from 84 s (40 atoms, 30 k-points, 5 steps) to 3.9 min (60 atoms, 24 k-points, 4 steps) on 16 vCPUs (Intel Xeon), summing to 7.4 min.", "r²SCAN single point, 6 runs: from 33 s (10 atoms, 1,134 k-points) to 5.0 min (60 atoms, 45 k-points, cell with vacuum) on 16 vCPUs (Intel Xeon), summing to 10 min.", "Together these used 6.7 vCPU-hours.", "These runs were for 3 cuts of its faces together."]}}